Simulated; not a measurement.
{"formula": "AuAlSn", "space_group": "P4/nmm", "property": "Mössbauer parameters", "of": {"nucleus": "119Sn"}, "method": {"name": "r²SCAN", "program": "dft", "known_error": "In our tests its isomer shifts missed 27 measured ones by 0.12 mm/s on average, and its splittings were typically a quarter off, and too large for tin(II)."}, "notes": ["The parameters are for atoms at rest. Velocities are for the γ ray of 23.87 keV. The splitting has the sign of eQVzz, for the excited level's tabulated quadrupole moment Q of −132 mb (Stone, IAEA, INDC(NDS)-0833, 2021).", "The isomer shift is against CaSnO₃ or SnO₂, from the density at the nucleus by a straight line that is fitted to the measured shifts of 27 sites. How well it ranks similar crystals hasn't been tested.", "Spin–orbit coupling is left out, which can move the gradients at and beside Au and Sn. In our tests it moved some heavy elements' by next to nothing, and Bi's in Bi₂Se₃ by over half.", "The remaining notes are on the crystal's structure and ground state.", "r²SCAN puts grey tin, the reference for Sn, about 0.1 eV per atom too far below white tin, the metal (against the real difference in Mehl et al., arXiv:2010.07168). So a metal's formation energy can be about 0.1 eV too high for each Sn atom, as our fit to measured intermetallics also finds, with a wide scatter. That changes its energy above the hull only where elemental Sn is a competing phase."], "values": {"sites": {"Sn": {"isomer_shift_mm_per_s": 2.66, "quadrupole_splitting_mm_per_s": 0.97, "Vzz_1e21_V_per_m2": -11.7, "asymmetry": 0, "Vzz_axis": "along c (towards a neighbouring Au)"}}}, "structure": {"origin_choice": 2, "cell": {"a": 4.142, "c": 7.02}, "sites": [["Au", "2c", 0.25, 0.25, 0.2262], ["Al", "2a", 0.75, 0.25, 0], ["Sn", "2c", 0.25, 0.25, 0.6334]], "relaxed_in": "r²SCAN", "starting_structure": "a calculated one from the Alexandria database"}, "ground_state": {"method": "r²SCAN", "program": "dft", "energy_above_hull_meV_per_atom": 110, "magnetic_order": "none"}, "notes_on_the_results": {"notes": ["By Löwdin's projections, Sn's valence shell holds 1.67 s and 2.54 p electrons, of which the p orbital along the axis of Vzz holds 0.92 electrons, and the two across it 0.81 each on average. These counts move charge from anions to cations, so they compare only between sites with like neighbours, and to about 0.03 electron. In our tests an imbalance of under 0.2 electron followed the gradient poorly. In a few test crystals an s electron was worth about +3.6 mm/s of shift, and a p electron −0.4."]}, "run_times": {"this_property": ["r²SCAN single point with electric field gradients (6 atoms, 3,136 k-points): 11 s on 16 vCPUs (Intel Xeon).", "r²SCAN single point with electric field gradients (6 atoms, 1,452 k-points): 19 s on 4 vCPUs (Intel Xeon).", "r²SCAN single point (6 atoms, 720 k-points): 24 s on 4 vCPUs (Intel Xeon).", "Together these used 5.8 vCPU-minutes."]}}